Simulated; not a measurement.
{"title": "As in place of N, by its depth in InN(0001)-2×2 with In adatoms", "sort": "surface segregation", "process": "epitaxy on InN from the vapour, or its doping, pretreatment or contamination", "equation": "As (deep) + N (shallow) → As (shallow) + N (deep)", "surface": "InN(0001)-2×2 with In adatoms: the face that ends in In, with one adatom over a second-layer atom (the T4 site) and one rest atom in each 2×2 unit. It is clean.", "series": [{"series": "surface segregation, as the dopant changes (its sublattice: anion sites; crystal: InN; face: (0001)-2×2 with metal adatoms; cover: none)", "what_changes": "the dopant", "here": "As"}, {"series": "surface segregation, as the crystal changes (dopant: As; its sublattice: anion sites; face: (0001)-2×2 with metal adatoms; cover: none)", "what_changes": "the crystal", "here": "InN"}, {"series": "surface segregation, as the face changes (dopant: As; its sublattice: anion sites; crystal: InN; cover: none)", "what_changes": "the face", "here": "(0001)-2×2 with metal adatoms"}], "method": {"slab": "The slab has 10 atomic layers, and was built at the bulk's r²SCAN+rVV10 lattice constants. Its lowest two layers are held, as is the underside's ending of H on three dangling bonds in four and BF₃ on the fourth. The top's reconstruction and cover were chosen, and weren't tested against others. The dopant was relaxed from the lattice's sites. No other form, such as an interstitial, was searched for. For this record DFT relaxed all but the 45 held atoms of the slab's 144 (In₆₃B₃AsN₅₉H₉F₉), in a periodic cell of 12.25 by 12.25 Å at 120° (1.30 nm²) that is 30 Å high.", "dft": "Plane-wave PAW DFT in our DFT code, with a cutoff of 570 eV (around which the plane waves fade out), a 2×2 mesh of k-points shifted from Γ by 0.5 and 0.5 of a step, Gaussian smearing of 0.02 eV and a dipole correction. Structures were converged on r²SCAN+rVV10's own forces, to 0.03 eV/Å unless a doubt says otherwise, by our optimiser, in which a learned potential only chooses the next point. Each energy is then a single point with a search for lower electronic states, magnetic ones included. The values in HSE06-D3(BJ), rev-vdW-DF2 and RPBE are such single points on r²SCAN+rVV10's structures, and not those methods' own minima or saddles. RPBE has no dispersion term, so can put a state that dispersion binds, as it does a large adsorbed molecule, far too high.", "search": "Each slab was relaxed by DFT from the built lattice, with no search for rebuilt forms, so a lower form may exist."}, "known_errors": ["This sort of step missed our check against measurements. Against 6 measured segregation enthalpies on Si(001) and Ge(001), r²SCAN+rVV10 was off by 0.29 eV on average (53% of their mean size), and too low in 4. On the same structures the error was 0.30 eV (53%) in HSE06-D3(BJ), 0.26 eV (47%) in rev-vdW-DF2, 0.28 eV (51%) in RPBE. Of 9 differences over 0.3 eV between those cases, r²SCAN+rVV10 had the right sign in 8, and was off by 0.39 eV (72%) on average. The references are all one laboratory's, from growth that may not have reached equilibrium, and no compound was checked.", "On our structures, mostly of non-metals, VASP's single points repeated 133 of r²SCAN+rVV10's barriers to 0.008 eV on average (1% of their mean size), and 159 reaction energies to 0.012 eV (1%). A finer k-mesh moved such values by under 0.01 eV on average (under 1%), and by 0.17 eV at most.", "Segregation energies can depend more on the k-mesh than that average, where the dopant gives a carrier. A dopant can also give its carrier to the surface's own states, and its energy then needn't have levelled off by the deep reference's layer.", "Energies are electronic ones, extrapolated to no smearing, with no zero-point, thermal or entropy terms and no spin–orbit coupling. They hold for this slab and coverage, and the slab's size wasn't varied for this case."], "values": [{"quantity": "segregation energy to the second atomic layer", "definition": "The neutral slab's energy with the As atom there, less that with it in the sixth atomic layer, so it's negative where the shallower site is favoured. There is one As atom to 130 Å² of the face, so neither state is the dilute bulk's. Where a layer has several such sites, the lowest counts.", "eV": {"r²SCAN+rVV10": -1.01, "HSE06-D3(BJ)": -0.94, "rev-vdW-DF2": -0.99, "RPBE": -0.97}, "agreement": "The slab's 3 methods with dispersion agree on the sign, and span 0.07 eV, or 7% of r²SCAN+rVV10's value. RPBE, without dispersion, has the same sign as r²SCAN+rVV10."}, {"quantity": "segregation energy to the fourth atomic layer", "definition": "As for the value before, at this site.", "eV": {"r²SCAN+rVV10": -0.26, "HSE06-D3(BJ)": -0.23, "rev-vdW-DF2": -0.3, "RPBE": -0.31}, "agreement": "The slab's 3 methods with dispersion agree on the sign, and span 0.07 eV, or 27% of r²SCAN+rVV10's value. RPBE, without dispersion, has the same sign as r²SCAN+rVV10."}], "notes": ["In HSE06-D3(BJ) the total moment of the state “As in the sixth atomic layer” doesn't fit the number of electrons, since levels are partly filled over the k-points. A state with a gap may lie lower in that method.", "RPBE's values are less sure, since the program warned of the state “As in the fourth atomic layer” (changed order)."], "states": {"about": "All of these are r²SCAN+rVV10's, unless a key names another method. An atom's number is its place in the cell, and a bonded neighbour is any atom within about 1.3 times the sum of the covalent radii, which at a saddle can be a mere contact. Atoms' moments are Hirshfeld's. A slab's gap and edges are those of the whole thin slab at its k-points, surface states and underside included, so they aren't the material's own. Those points omit Γ, so they can overstate even the slab's gap, and serve only to compare states. The dipole is the whole cell's, and is positive where its positive end is on top.", "each": [{"state": "As in the second atomic layer", "formula": "In₆₃B₃AsN₅₉H₉F₉", "forms_relaxed_by_dft": 2, "bonded_neighbours_Å": {"As17": "In3 2.51, In6 2.58, In7 2.58, In29 2.66"}, "bader_charges_e": {"As17": -0.85}, "moments_muB": {"cell": 0.01, "In143": 0.11, "In144": -0.11}, "gap_eV": {"r²SCAN+rVV10": 0.07, "HSE06-D3(BJ)": 0.15}, "band_edges_from_the_vacuum_eV": {"HSE06-D3(BJ)": {"highest_filled": -4.23, "lowest_empty": -4.09}}, "dipole_e_Å": 1.71, "positions_Å": "In3 0.85 1.48 20.09; In6 4.59 3.56 20.63; In7 0.78 5.76 20.64; As17 2.10 3.65 19.95; In29 2.04 3.54 17.30"}, {"state": "As in the fourth atomic layer", "formula": "In₆₃B₃AsN₅₉H₉F₉", "forms_relaxed_by_dft": 2, "bonded_neighbours_Å": {"As39": "In29 2.52, In27 2.52, In25 2.52, In51 2.54, In3 3.05"}, "bader_charges_e": {"As39": -1.06}, "moments_muB": {"cell": -0.04}, "gap_eV": {"r²SCAN+rVV10": 0.05, "HSE06-D3(BJ)": 0.16}, "band_edges_from_the_vacuum_eV": {"HSE06-D3(BJ)": {"highest_filled": -4.4, "lowest_empty": -4.24}}, "dipole_e_Å": 1.67, "positions_Å": "In3 1.02 1.77 19.74; In25 2.22 -0.31 17.46; In27 -1.38 1.77 17.46; In29 2.22 3.85 17.46; As39 1.02 1.77 16.69; In51 1.02 1.77 14.14"}, {"state": "As in the sixth atomic layer", "formula": "In₆₃B₃AsN₅₉H₉F₉", "forms_relaxed_by_dft": 2, "bonded_neighbours_Å": {"As65": "In54 2.49, In77 2.49, In55 2.49, In51 2.49"}, "bader_charges_e": {"As65": -1.02}, "moments_muB": {"cell": 1.0, "In143": 0.31, "In6": 0.23}, "gap_eV": {"r²SCAN+rVV10": 0.0, "HSE06-D3(BJ)": 0.0}, "dipole_e_Å": 1.72, "positions_Å": "In51 0.85 1.48 14.62; In54 4.41 3.54 14.58; In55 0.86 5.59 14.55; As65 2.04 3.52 13.84; In77 2.04 3.54 11.35"}]}, "run_times": ["r²SCAN+rVV10 relaxation in our DFT code, with the learned potential PET-MAD choosing the steps, 6 runs (144 atoms): 226 to 535 s each on 16 vCPUs (AMD EPYC, Intel Xeon).", "r²SCAN+rVV10 single point in our DFT code, with a search for lower electronic states, 6 runs (144 atoms): 1,014 to 3,408 s each on 16 vCPUs (AMD EPYC, AMD EPYC 9755, Intel Xeon).", "r²SCAN+rVV10 relaxation in our DFT code, with the learned potential PET-MAD choosing the steps, 6 runs (144 atoms): 191 to 918 s each on 32 vCPUs (AMD EPYC, Intel Xeon).", "r²SCAN+rVV10 single point in our DFT code, with a search for lower electronic states, 6 runs (144 atoms): 323 to 1,566 s each on 32 vCPUs (AMD EPYC, Intel Xeon).", "rev-vdW-DF2 single point in our DFT code, with a search for lower electronic states, 3 runs (144 atoms): 270 to 1,073 s each on 32 vCPUs (AMD EPYC, Intel Xeon).", "RPBE single point in our DFT code, with a search for lower electronic states, 3 runs (144 atoms): 400 to 1,130 s each on 32 vCPUs (AMD EPYC, Intel Xeon).", "HSE06-D3(BJ) single point in our DFT code, with a search for lower electronic states, 3 runs (144 atoms): 1,261 to 1,740 s each on 32 vCPUs (AMD EPYC, Intel Xeon)."]}